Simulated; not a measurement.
{"formula": "Tl2PbGeCl6", "space_group": "C2/m", "property": "band gap", "method": {"name": "HSE06, without phonons or spin–orbit coupling, but for the values that name the coupling", "program": "dft", "known_error": "In our tests on 56 compounds of Tl, Pb or Bi, HSE06 without spin–orbit coupling missed the measured gap by 0.5 eV on average, and was usually too wide."}, "notes": ["The change that spin–orbit coupling makes to the gap is from HSE06 made self-consistent with it.", "If this is a halide perovskite, its gap with the coupling is far too narrow: in our tests by 0.5 eV with germanium, and in static cubic cells by 1.1 to 2.1 with tin and 1.5 with lead."], "values": {"band_gap_eV": 2.61, "gap_type": "direct", "valence_top_at": "Γ", "conduction_bottom_at": "Γ", "least_direct_gap_eV": 2.61, "band_gap_with_spin_orbit_eV": 1.92, "least_direct_gap_with_spin_orbit_eV": 1.92}, "structure": {"cell": {"a": 12.688, "b": 7.413, "c": 7.671, "beta": 124.59}, "sites": [["Tl", "4i", 0.2421, 0, 0.7215], ["Pb", "2a", 0, 0, 0], ["Ge", "2d", 0, 0.5, 0.5], ["Cl", "4i", 0.264, 0, 0.1597], ["Cl", "8j", 0.0604, 0.2551, 0.322]], "relaxed_in": "r²SCAN+rVV10", "starting_structure": "a calculated one from the Alexandria database"}, "ground_state": {"method": "r²SCAN+rVV10", "program": "dft", "energy_above_hull_meV_per_atom": 65, "band_gap_eV": 2.18, "band_gap_with_spin_orbit_eV": 1.51, "magnetic_order": "none"}, "run_times": {"this_property": ["HSE06 single point with band energies (10 atoms, 3×3×3 k-mesh, bands at 3 k-points): 22 s on 16 vCPUs (Intel Xeon).", "HSE06 single point (10 atoms, 16 k-points): 5 s on 16 vCPUs (Intel Xeon).", "HSE06+SOC single point (10 atoms, 16 k-points): 86 s on 16 vCPUs (Intel Xeon).", "Together these used 30 vCPU-minutes."]}}